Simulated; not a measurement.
{"formula": "Sc6Ru5Ga", "space_group": "Immm", "property": "plasma frequency and Fermi velocity", "method": {"name": "r²SCAN", "program": "The DFT code and BoltzTraP2 26.3.1", "known_error": "In our tests on 28 metals, its plasma frequencies missed the measured ones by 13% in the median and were mostly too high, most of all in the magnets Fe and FeSn, at 1.7 and 2.6 times the measured."}, "notes": ["BoltzTraP2 interpolated the bands from 1178 irreducible k-points. The sums over the Fermi surface are at 300 K, without spin–orbit coupling. The plasma frequency is Drude's, unscreened. All electrons are taken to have one mean free path λ, which isn't calculated. Correlations that make electrons heavier are left out."], "values": {"plasma_frequency_eV": 4.07, "rms_fermi_velocity_1e5_m_per_s": 5.44, "resistivity_times_mean_free_path_1e-16_ohm_m2": 17.1, "lowest_plasma_frequency_eV": 3.71, "highest_plasma_frequency_eV": 4.57, "resistivity_times_mean_free_path_along_best_axis_1e-16_ohm_m2": 14.0, "resistivity_times_mean_free_path_along_worst_axis_1e-16_ohm_m2": 20.4}, "structure": {"cell": {"a": 4.54, "b": 6.467, "c": 13.579}, "sites": [["Sc", "4g", 0, 0.236, 0], ["Sc", "8l", 0, 0.257, 0.3286], ["Ru", "2b", 0, 0.5, 0.5], ["Ru", "4i", 0, 0, 0.1674], ["Ru", "4j", 0.5, 0, 0.338], ["Ga", "2c", 0.5, 0.5, 0]], "relaxed_in": "r²SCAN", "starting_structure": "a calculated one from the Alexandria database"}, "ground_state": {"method": "r²SCAN", "program": "dft", "energy_above_hull_meV_per_atom": 0, "magnetic_order": "none"}, "notes_on_the_results": {"notes": ["The plasma frequency is 4.57 eV along b, 3.88 along a and 3.71 along c, with a root mean square of 4.07. On their own k-mesh, these sums have 0.36 states per eV and atom at the Fermi level.", "The resistivity times λ is 14.0 × 10⁻¹⁶ Ω m² along b, 18.4 along a and 20.4 along c, with a harmonic mean of 17.1."]}, "run_times": {"this_property": ["r²SCAN single point with band energies, 7 runs (12 atoms, 240 k-points): from 11 s (bands at 77 k-points) to 50 s (bands at 1,178 k-points) on 16 vCPUs (AMD EPYC), summing to 3.0 min.", "BoltzTraP2, band interpolation and Boltzmann transport, 4 runs (12 atoms, 7 bands): from 5 s (77 irreducible k-points) to 14 s (1,178 irreducible k-points) on 4 vCPUs (AMD EPYC), summing to 32 s.", "Together these used 50 vCPU-minutes."]}}